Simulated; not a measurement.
{"formula": "LaCo3O6", "space_group": "C2/m", "property": "refractive index and optical absorption", "method": {"name": "r²SCAN+U by independent particles, moved to HSE06's gap, without excitons, local fields, phonons or spin–orbit coupling", "program": "dft"}, "notes": ["r²SCAN+U misplaces the f levels of La, so the transitions from or to them are unreliable.", "The onsets share the error of HSE06's gap. In our tests on eight compounds of Cr, Fe, Co or Ni without moments, HSE06's gap was always wider than the measured one, by 0.5 to 2.3 eV, about as much as it lay above plain r²SCAN's.", "Coordinates of k are in the reciprocal axes of the conventional cell.", "The remaining notes are on the crystal's structure and ground state.", "In a compound of low-spin Fe, Co or Ni without moments, the gap in r²SCAN+U can be too wide as well as too narrow."], "caution": "Some of these results are doubtful; see the notes after them.", "values": {"refractive_index_at_long_wavelengths": 2.22, "electronic_permittivity": 4.91, "refractive_index_at_589_nm": 2.3, "refractive_index_at_589_nm_by_polarisation": {"perpendicular to the ab plane": 2.23, "along a": 2.33, "along b": 2.33}, "birefringence_at_long_wavelengths": 0.088, "birefringence_at_589_nm": 0.106, "abbe_number": 20, "onset_of_direct_absorption_at_1_per_μm_eV": 4.17, "onset_above_band_gap_eV": 0.06, "onset_of_direct_absorption_at_10_per_μm_eV": 4.42, "direct_absorption_at_589_nm_per_μm": 0, "efficiency_of_an_ideal_solar_cell_0.5_μm_thick_by_direct_absorption_percent": 0.0}, "structure": {"cell": {"a": 4.897, "b": 8.479, "c": 5.813, "beta": 106.19}, "sites": [["La", "2a", 0, 0, 0], ["Co", "2d", 0, 0.5, 0.5], ["Co", "4h", 0, 0.1679, 0.5], ["O", "4i", 0.2261, 0, 0.6787], ["O", "8j", 0.2262, 0.3332, 0.6801]], "relaxed_in": "r²SCAN+U (U = 2.3 eV on Co)", "starting_structure": "a guess, made by putting other elements into another crystal's structure, and relaxing or resizing it with learned potentials"}, "ground_state": {"method": "r²SCAN+U", "program": "dft", "energy_above_hull_meV_per_atom": 6, "magnetic_order": "none"}, "notes_on_the_results": {"notes": ["The shift to HSE06's gap, of 1.32 eV, is probably set by d or f levels. It would then be false for the other transitions, and this spectrum far from the real one.", "Every transition is moved up by 1.32 eV, which makes the least direct gap 4.17 eV, as in HSE06. The band gap in HSE06 is 4.12 eV, and without phonons nothing is absorbed between the two.", "The transition across r²SCAN+U's least direct gap, at a point near k = (0.22, 0.58, 0.25), is weak: its Kane energy 2|p|²/m is 0.31 eV, as a mean over polarisations. The first transition at that point whose mean Kane energy is 1 eV or more lies 1.39 eV higher.", "The polarisations' onsets lie close together: their spread, from where one reaches 1 per μm to where all do, is 0.02 eV.", "Up to 11 eV, the mean ε₂, smoothed, has peaks of 6.9 at 5.9 eV, 7.6 at 7.5 eV and 3.3 at 9.2 eV.", "If this gap lies between the filled and the empty d levels of Co, HSE06 may overstate it, since in pyrite it sets such levels over 1 eV farther apart than GW does (Zhang and Jiang, 2021, Front. Chem. 9, 747972). The onsets would then be too high, and the index too low."], "on_the_method": {"known_error": "In our test on pyrite, in which so large a shift was set by d levels, this method put the edge of absorption over 1 eV too high."}}, "run_times": {"this_property": ["HSE06 single point with band energies (10 atoms, 100 k-points, bands at 10 k-points): 18 s on 16 vCPUs (AMD EPYC).", "r²SCAN+U single point with independent-particle optics, 2 runs (10 atoms, 360 k-points): 38 s (1 k-point for the optics, 43 empty bands) and 8.7 min (55 empty bands) on 4 vCPUs (AMD EPYC).", "Together these used 42 vCPU-minutes."]}}